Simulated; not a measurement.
{"formula": "La2AuSn8", "space_group": "P4/mmm", "property": "electric field gradients and quadrupole couplings", "method": {"name": "r²SCAN", "program": "dft", "known_error": "These runs use's own PAW data, which differ from the ground state's."}, "notes": ["The gradients are for atoms at rest. Vzz is the tensor's principal value of largest size. A coupling is the size of eQVzz/h, for the isotope's tabulated quadrupole moment Q (Stone, IAEA, INDC(NDS)-0833, 2021). A site's number counts its element's sites in the structure's order.", "Spin–orbit coupling is left out, which can move the gradients at and beside Au and Sn. In our tests it moved some heavy elements' by next to nothing, and Bi's in Bi₂Se₃ by over half.", "The remaining notes are on the crystal's structure and ground state.", "r²SCAN puts grey tin, the reference for Sn, about 0.1 eV per atom too far below white tin, the metal (against the real difference in Mehl et al., arXiv:2010.07168). So a metal's formation energy can be about 0.1 eV too high for each Sn atom, as our fit to measured intermetallics also finds, with a wide scatter. That changes its energy above the hull only where elemental Sn is a competing phase."], "caution": "Some of these results are doubtful; see the notes after them.", "structure": {"cell": {"a": 4.767, "c": 13.253}, "sites": [["La", "2g", 0, 0, 0.325], ["Au", "1a", 0, 0, 0], ["Sn", "2e", 0, 0.5, 0.5], ["Sn", "2h", 0.5, 0.5, 0.3096], ["Sn", "4i", 0, 0.5, 0.1284]], "relaxed_in": "r²SCAN", "starting_structure": "a calculated one from the Alexandria database"}, "values": {"sites": {"La": {"Vzz_1e21_V_per_m2": 4.04, "asymmetry": 0.0, "isotope": "139La", "quadrupole_coupling_size_MHz": 20.1, "highest_NQR_line_MHz": 4.31}, "Au": {"Vzz_1e21_V_per_m2": 3.2, "asymmetry": 0.0, "Vzz_axis": "along c", "isotope": "197Au", "quadrupole_coupling_size_MHz": 42.4, "highest_NQR_line_MHz": 21.2}, "Sn1": {"Vzz_1e21_V_per_m2": 21.3, "asymmetry": 0.13}, "Sn2": {"Vzz_1e21_V_per_m2": 23.6, "asymmetry": 0.0}, "Sn3": {"Vzz_1e21_V_per_m2": 6.85, "asymmetry": 0.15}}}, "ground_state": {"method": "r²SCAN", "program": "dft", "energy_above_hull_meV_per_atom": 122, "magnetic_order": "none"}, "notes_on_the_results": {"notes": ["At Au, a coarser mesh of k-points changes the gradient by 13%.", "By Löwdin's projections in the DFT code, Au's d orbitals hold 9.61 electrons, and dxy + dx²−y² − (dxz + dyz)/2 − dz² is −0.02, with z along the axis of Vzz. These counts move charge from anions to cations, so they compare only between sites with like neighbours, and to about 0.03 electron. A positive imbalance makes Vzz more positive, but uneven p orbitals, which aren't counted, often outweigh it.", "The gradient at Au is less sure than the known error says. Those of linear gold(I) were 11 to 38% too small, and those of square-planar gold(III) up to 1.9 mm/s off, most of all where the measured one is near zero.", "At La, Sn1, Sn2 and Sn3, a coarser mesh of k-points may change the gradient by up to a quarter, or by 0.04 × 10²¹ V/m² where it is small."]}, "run_times": {"this_property": ["r²SCAN single point with electric field gradients (11 atoms, 600 k-points): 1.9 min on 4 vCPUs (Intel Xeon).", "r²SCAN single point with electric field gradients on a coarser k-mesh as a check (11 atoms, 288 k-points): 22 s on 4 vCPUs (Intel Xeon).", "r²SCAN single point (11 atoms, 288 k-points): 88 s on 4 vCPUs (Intel Xeon).", "Together these used 15 vCPU-minutes."]}}